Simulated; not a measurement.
{"formula": "Rb2VAs2", "space_group": "Ibam", "property": "relaxed structure and formation energy", "method": {"name": "r²SCAN+rVV10", "program": "dft"}, "notes": ["A learned potential took the relaxation's first steps, and DFT finished it. No distortion of lower symmetry was looked for, except any that an order of spins or orbitals brings, so the crystal may be unstable against one.", "The hull is built from a list of measured and predicted phases of these elements, in the same method. Most of those were relaxed by a learned potential and then loosely by DFT, which in a few left the potential's cell as it was.", "In our tests the cohesive energies of 22 transition metals missed by 0.4 eV per atom on average, and a compound carries its elements' errors in proportion.", "The formation energy is relative to bcc Rb, bcc V and grey As.", "Our list of phases has no other structure of this formula, so none was compared.", "Its gap is called direct or indirect in the zone of the magnetic cell, which is twice as large as the crystal's primitive cell and folds its bands.", "r²SCAN+rVV10 can choose the wrong magnetic order, or give one to a crystal that really has none."], "caution": "Some of these results are doubtful; see the notes after them.", "values": {"formation_energy_eV_per_atom": -0.647, "energy_above_hull_meV_per_atom": 0, "cohesive_energy_eV_per_atom": 3.19, "band_gap_eV": 0.21, "gap_is_direct": true, "least_direct_gap_eV": 0.21, "density_g_per_cm3": 3.86, "volume_Å3_per_atom": 31.99, "magnetic_order": "antiferromagnetic", "kind_of_order_is_decided_in_this_method": true, "net_moment_μB_per_formula_unit": 0.0, "dimensions_of_bonding": 3, "is_polar": false, "nearest_neighbours_Å": {"V–As": 2.41, "Rb–As": 3.47}, "neighbours": {"Rb": "6 As at 3.47 to 3.96 Å, 2 V at 3.68 Å and 2 Rb at 3.85 Å", "V": "4 As at 2.41 Å and 2 V at 3.13 Å [VAs₄ tetrahedron, angles 99 to 115°]", "As": "2 V at 2.41 Å (81° apart) and 6 Rb at 3.47 to 3.96 Å"}, "lowest_mixture_of_other_formulas": [{"formula": "Rb7VAs4", "space_group": "Pmn2_1", "share_of_atoms": 0.554, "formation_energy_eV_per_atom": -0.536, "structure_is_by_analogy": true}, {"formula": "VAs", "space_group": "P6_3/mmc", "share_of_atoms": 0.308, "formation_energy_eV_per_atom": -0.67, "structure_is_from": "the Materials Project"}, {"formula": "Rb5As4", "space_group": "C2/m", "share_of_atoms": 0.139, "formation_energy_eV_per_atom": -0.565, "structure_is_by_analogy": true}], "energy_above_that_mixture_meV_per_atom": -65}, "structure": {"cell": {"a": 7.415, "b": 13.797, "c": 6.254}, "sites": [["Rb", "8j", 0.1514, 0.3478, 0], ["V", "4a", 0, 0, 0.25], ["As", "8j", 0.1747, 0.0947, 0]], "relaxed_in": "r²SCAN+rVV10", "before_relaxation": {"source": "a calculated one from the Open Quantum Materials Database", "space_group": "Ibam", "cell": {"a": 7.558, "b": 14.026, "c": 6.323}, "sites": [["Rb", "8j", 0.1571, 0.3495, 0], ["V", "4a", 0, 0, 0.25], ["As", "8j", 0.1697, 0.0944, 0]]}}, "notes_on_the_results": {"notes": ["Through its 4 As, V shares edges with 2 V. That count leaves out Rb.", "The relaxed crystal is itself among the listed phases, one from OQMD.", "Calculated moments can open a gap as narrow as this crystal's in one that is really a metal, as r²SCAN's do in TaSe₂, though a real gap may also be wider."], "on_the_method": {"known_error": "On compounds with a large volume per atom in our tests, it missed measured formation enthalpies by 0.06 eV per atom and volumes by 1.7% on average. Its competing phases and elements may have used any of our builds. Put on one zero, their energies agreed within 0.13 meV per atom in nine of ten, but about one magnetic run in fifty ended in another state."}}, "run_times": {"relaxation_and_ground_state": ["The learned potential PET-OMat, first guess at the structure, which DFT may not use (10 atoms): 12 s on 4 vCPUs (AMD EPYC).", "r²SCAN+rVV10 single point, 5 runs (10 atoms): from 8 s (72 k-points, light settings) to 21 s (96 k-points, spin-polarised, light settings) on 4 vCPUs, summing to 72 s.", "r²SCAN+rVV10 single point, 10 runs (spin-polarised): from 6 s (20 atoms, 40 k-points, light settings) to 19 s (10 atoms, 300 k-points) on 16 vCPUs, summing to 2.1 min.", "r²SCAN+rVV10 relaxation (10 atoms, 72 k-points, spin-polarised, 5 steps): 18 s on 16 vCPUs (Intel Xeon).", "r²SCAN+rVV10 single point (10 atoms, 72 k-points, spin-polarised, light settings): 3.2 min on 4 vCPUs (AMD EPYC).", "r²SCAN+rVV10 single point with band energies, 2 runs (20 atoms, 64 k-points, spin-polarised): 33 s (bands at 73 k-points) and 35 s (bands at 12 k-points) on 16 vCPUs.", "Together these used 75 vCPU-minutes."]}}